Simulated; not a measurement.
{"formula": "CuGaS2", "space_group": "I-42d", "property": "the elastic constants, and the bulk, shear and Young's moduli, in HSE06+D3", "method": {"name": "small strains in HSE06, starting from the crystal as relaxed in HSE06+D3", "program": "dft", "run_in": "HSE06+D3", "as_run": ["The DFT code strained the relaxed crystal in HSE06+D3. Its stresses are corrected for a coarse k-mesh by runs of r²SCAN+rVV10."], "in_general": "The crystal is relaxed in HSE06, with D3 dispersion if its ground state is in HSE06+D3 or has layers, chains or molecules, and strained slightly along each independent direction, in its magnetic order. Each cell's atoms are relaxed on a coarse k-mesh, and r²SCAN's change of stress on a fine one corrects for that, except in magnetic, correlated or nearly gapless insulators. The moduli are Hill's means at 0 K. The DFT code relaxes the crystal and each strained cell's atoms, and gives the stresses. Our own scripts combine them and fit the constants."}, "notes": ["The DFT code strained the relaxed crystal in HSE06+D3. Its stresses are corrected for a coarse k-mesh by runs of r²SCAN+rVV10."], "structure": {"cell": {"a": 5.287, "c": 10.409}, "sites": [["Cu", "4a", 0, 0, 0], ["Ga", "4b", 0, 0, 0.5], ["S", "8d", 0.253, 0.25, 0.125]], "relaxed_in": "HSE06+D3", "starting_structure": "a measured one from the Crystallography Open Database"}, "values": {"bulk_modulus_in_HSE06+D3_in_GPa": 90, "shear_modulus_in_HSE06+D3_in_GPa": 38, "Young's_modulus_in_HSE06+D3_in_GPa": 100}, "notes_on_the_results": {"notes": ["Elastic constants in GPa (atoms relaxed under strains of about 1%, x along a and y in the plane of a and b): C₁₁ = 119, C₁₂ = 72.8, C₁₃ = 75.1, C₃₃ = 122, C₄₄ = 52.9, C₆₆ = 53.3.", "A polycrystal, by Hill's mean: bulk modulus 89.6 GPa, shear modulus 37.9 GPa, Young's modulus 99.6 GPa, Poisson's ratio 0.31.", "Held at the hybrid's lattice and not its own, and with its atoms relaxed, r²SCAN+rVV10 gives a bulk modulus of 93.9 GPa and a shear modulus of 39.0 GPa."]}, "run_times": {"this_calculation": ["r²SCAN+rVV10 relaxation in a fixed cell for the elastic constants (8 atoms, 147 k-points, 3 steps): 65 s on 4 vCPUs (Intel Xeon).", "r²SCAN+rVV10 relaxation in a fixed cell for the elastic constants, 4 runs (8 atoms, 147 k-points, 5 steps): 25 to 78 s each on 16 vCPUs, summing to 3.3 min.", "HSE06+D3 relaxation in a fixed cell for the elastic constants, 4 runs (8 atoms, 32 k-points): from 39 s (2 steps) to 2.0 min (3 steps) on 16 vCPUs, summing to 4.7 min.", "r²SCAN+rVV10 single point for the elastic constants, 8 runs (8 atoms): from 25 s (32 k-points) to 34 s (147 k-points) on 4 vCPUs (Intel Xeon), summing to 3.8 min.", "Together these used 2.5 vCPU-hours."]}}